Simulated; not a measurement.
{"material": "amorphous SiO₂/largely crystalline HfO₂ with an oxide layer of 75% Pb and 25% Sc", "family": "dipole layers between amorphous silica and largely crystalline hafnia", "design": {"dopant": "Sc", "codopant": "Pb", "share": 75}, "added_cations_1e14_per_cm2": {"Pb": 5.44, "Sc": 1.81}, "method": "Learned potentials made this structure. NEP89 quenched the two films, and PET-MAD relaxed them, and then, with every mass set to 25 u, melted the middle of the stack at 5000 K, held it at 3200 K for 4.5 ps, cooled it to 1400 K in 9 ps and then to 100 K, and relaxed it. r²SCAN at 500 eV (PAW, Γ point, dipole correction) then relaxed it for up to 12 steps, towards 0.12 eV/Å. Atoms tagged 0 stayed where the potentials put them, and those tagged 2 moved as one body. The undoped stacks' and crystalline oxides' values were calculated beforehand in the DFT code, with the same PAW files. A threshold shift is the vacuum step of a blank, which is the same stack with a layer of HfO₂, less this stack's.", "check_against_measurements": "This method missed its check: for six elements, differences between mean shifts were 0.32 V off, where 0.25 was allowed and predicting no change gives 0.44. That supports a large change's direction, and not its size. The other quantities are unchecked. No measured shift was compared for Pb. Measured with Sc alone, in other stacks: −0.05 V for a whole film of its oxide, with fixed charge taken out (Adachi et al., ECS Transactions 11(4), 157, 2007).", "limits": "There is no silicon channel, gate metal or fixed charge, and the layer was put at the interface by hand. The potentials have no explicit long-range electrostatics. PET-MAD's energies favour large dipoles more than r²SCAN's do, so it probably exaggerates differences between layers. The slab's free faces can set its gap. The melt's height is fixed by an assumed volume for each oxide, which the added thickness mostly repeats.", "note": "This is one small glass. Its step scatters from glass to glass by 0.6 to 1.2 V, depending on the layer, so only the mean of many is a prediction. A state's shares are as the DFT code divides it among the atoms, and another division would give other shares.", "zero_of_the_shifts": "The blank only adds HfO₂ to HfO₂, which should shift nothing, yet its vacuum step lies 0.26 ± 0.05 V from that of the stack with no layer, for an unknown cause. So the zero of these shifts is unsure by about that much, and those from the blank were mostly more negative than the measured ones.", "threshold_shift_of_all_cells_V": {"mean": -0.781, "standard_error": 0.069, "cells": 127, "mean_from_the_stack_with_no_layer": -0.507}, "r2SCAN": {"vacuum_step_hafnia_less_silica_eV": -1.242, "slab_gap_eV": 3.23, "highest_filled_state_shares": {"Si": 0.0, "O": 0.73, "Hf": 0.04, "Sc": 0.01, "Pb": 0.21}, "lowest_empty_state_shares": {"Si": 0.01, "O": 0.3, "Hf": 0.02, "Sc": 0.0, "Pb": 0.66}, "threshold_shift_V": 0.39, "largest_force_left_eV_per_angstrom": 0.116, "dopants": {"Pb": {"effective_coordination_number": 3.58, "oxygen_bond_angstrom": 2.326, "share_of_its_oxygens_on_Si": 0.35, "share_of_its_oxygens_on_Hf": 0.7}, "Sc": {"effective_coordination_number": 5.34, "oxygen_bond_angstrom": 2.085, "share_of_its_oxygens_on_Si": 0.18, "share_of_its_oxygens_on_Hf": 0.91}}, "Si_O_Si_bridges": 44, "oxygens_on_one_Si": 8, "O_O_bonds": 0}, "structure_from_the_learned_potentials": {"cell_angstrom": [10.5, 10.5, 30.0], "elements": "Si O Si O O O O O O Si O O O O Si Si O Si O Si O O O O Si O Si Si O O Si O O Si Si Si O O O Si O Si O O O Si Si Si Si O O O O O O O O O O O Si Si O O Si O O Si O O O O O O O Hf Hf O O Hf O O O Hf O O Hf O Hf O O Hf O Hf O O Hf Hf O O Hf O O Hf O O O O Hf Hf Hf O O O O O Hf O Hf O O O O O O O O Hf Hf O O O Hf Hf Hf O O O O O O Hf Hf O O Sc O Sc Pb Pb O O O Pb O Pb Pb O O O Pb", "tags": "00010100001101010001111001111001111101100101001000011001000111011110001111212111112121212121211111221211212122221112212222211211122122121222122211111111111111111", "positions_angstrom": [[9.522, 5.212, 6.685], [1.116, 10.161, 7.896], [8.882, 2.516, 6.678], [10.197, 6.64, 18.793], [2.77, 6.05, 5.853], [8.208, 3.024, 12.664], [8.828, 3.955, 5.901], [6.67, 3.954, 9.251], [2.35, 8.626, 5.97], [1.227, 9.735, 6.306], [9.116, 5.557, 12.759], [8.298, 8.218, 12.847], [7.623, 1.512, 6.411], [4.632, 8.206, 10.395], [9.323, 7.994, 6.625], [3.385, 4.421, 9.417], [2.025, 3.406, 5.59], [4.542, 7.228, 9.136], [2.175, 1.933, 7.641], [1.988, 9.571, 10.989], [8.599, 1.294, 10.71], [0.888, 1.919, 9.84], [0.885, 10.222, 11.969], [5.944, 7.46, 8.317], [6.15, 8.318, 6.937], [2.478, 2.32, 12.09], [9.47, 7.129, 12.38], [10.373, 8.138, 9.67], [2.615, 0.086, 9.866], [8.635, 5.38, 8.053], [1.447, 2.0, 6.184], [7.386, 9.467, 10.728], [6.196, 2.104, 11.19], [7.226, 9.336, 12.337], [9.228, 4.127, 11.993], [1.42, 2.888, 11.067], [1.71, 0.561, 5.463], [4.264, 3.104, 9.739], [5.707, 8.951, 12.693], [3.375, 7.465, 6.421], [9.518, 6.581, 5.842], [7.606, 1.708, 11.928], [7.717, 8.217, 6.517], [4.265, 5.743, 9.751], [3.365, 7.484, 8.046], [2.111, 4.739, 6.566], [10.268, 7.611, 17.42], [8.258, 4.146, 9.028], [6.875, 0.624, 7.577], [3.033, 4.495, 7.862], [9.944, 7.774, 8.131], [7.465, 0.387, 12.896], [0.202, 3.486, 11.993], [5.924, 9.937, 7.03], [8.842, 2.826, 8.276], [9.901, 9.655, 9.937], [4.935, 7.755, 5.966], [0.576, 4.932, 7.065], [10.242, 9.147, 5.936], [1.436, 8.239, 10.153], [8.493, 10.367, 9.957], [5.796, 2.66, 9.698], [5.98, 1.523, 8.57], [9.612, 7.178, 10.744], [4.453, 8.157, 12.012], [8.879, 4.39, 10.458], [0.325, 7.484, 13.159], [1.67, 0.915, 8.793], [10.326, 1.927, 6.306], [8.086, 10.448, 8.422], [2.054, 4.255, 10.328], [3.09, 9.09, 12.155], [8.453, 1.095, 20.832], [10.142, 4.05, 18.923], [1.452, 4.658, 24.533], [10.179, 2.391, 20.334], [8.457, 6.103, 23.002], [6.452, 1.2, 18.793], [0.609, 6.693, 16.383], [6.738, 7.889, 20.338], [3.5, 3.988, 19.314], [6.698, 6.099, 15.013], [6.7, 2.267, 22.527], [8.369, 5.045, 19.321], [1.446, 2.214, 24.47], [1.396, 3.581, 20.638], [3.201, 3.51, 24.109], [1.519, 6.327, 20.856], [6.702, 3.517, 24.113], [1.531, 1.066, 20.851], [4.955, 9.908, 24.529], [3.048, 2.382, 20.486], [10.199, 7.51, 22.512], [1.454, 5.03, 19.228], [4.973, 9.014, 20.786], [8.788, 8.007, 16.85], [7.215, 6.753, 16.762], [3.124, 7.806, 20.369], [6.705, 10.237, 22.716], [8.458, 9.915, 24.527], [4.948, 10.328, 19.255], [3.205, 4.981, 22.717], [6.409, 4.058, 19.39], [4.944, 5.173, 15.227], [10.202, 10.236, 22.706], [4.892, 6.398, 20.631], [3.2, 2.26, 22.521], [4.292, 6.745, 12.694], [4.955, 0.851, 23.007], [10.205, 8.764, 24.095], [1.453, 0.848, 22.994], [10.194, 2.264, 22.515], [10.45, 1.159, 18.8], [4.439, 3.966, 13.763], [8.433, 6.36, 20.884], [8.453, 2.222, 24.479], [4.955, 6.099, 23.006], [8.331, 5.177, 17.197], [3.207, 8.762, 24.099], [6.715, 7.515, 22.52], [3.209, 7.508, 22.517], [3.207, 10.233, 22.709], [4.949, 4.66, 24.537], [1.37, 8.883, 20.484], [2.977, 6.494, 18.702], [1.455, 7.467, 24.465], [4.901, 1.353, 20.844], [3.203, 2.809, 17.174], [4.951, 5.394, 18.782], [8.465, 7.471, 24.478], [6.704, 4.988, 22.724], [8.478, 3.542, 20.658], [8.453, 0.855, 23.001], [1.454, 6.094, 22.998], [6.843, 2.311, 20.406], [4.948, 2.217, 24.483], [6.874, 6.489, 18.85], [4.96, 7.468, 24.476], [8.454, 4.665, 24.534], [10.204, 4.982, 22.713], [1.721, 4.105, 17.34], [6.71, 8.765, 24.105], [10.201, 3.511, 24.105], [1.456, 9.908, 24.52], [4.793, 3.978, 16.888], [1.472, 10.308, 19.064], [3.169, 6.002, 15.162], [10.168, 7.794, 20.53], [10.344, 4.575, 16.068], [4.027, 1.777, 13.535], [0.525, 8.979, 17.808], [3.295, 9.229, 18.818], [2.931, 1.864, 15.568], [2.929, 7.653, 16.628], [3.221, 1.334, 18.678], [8.414, 10.339, 18.329], [2.608, 5.362, 13.023], [5.139, 6.533, 17.059], [6.276, 9.01, 18.587], [8.504, 8.857, 20.118], [1.047, 9.387, 13.907]]}, "structure_after_r2SCAN": {"cell_angstrom": [10.5, 10.5, 30.0], "elements": "Si O Si O O O O O O Si O O O O Si Si O Si O Si O O O O Si O Si Si O O Si O O Si Si Si O O O Si O Si O O O Si Si Si Si O O O O O O O O O O O Si Si O O Si O O Si O O O O O O O Hf Hf O O Hf O O O Hf O O Hf O Hf O O Hf O Hf O O Hf Hf O O Hf O O Hf O O O O Hf Hf Hf O O O O O Hf O Hf O O O O O O O O Hf Hf O O O Hf Hf Hf O O O O O O Hf Hf O O Sc O Sc Pb Pb O O O Pb O Pb Pb O O O Pb", "tags": "00010100001101010001111001111001111101100101001000011001000111011110001111212111112121212121211111221211212122221112212222211211122122121222122211111111111111111", "positions_angstrom": [[9.522, 5.212, 6.685], [1.116, 10.161, 7.896], [8.882, 2.516, 6.678], [9.956, 7.274, 18.679], [2.77, 6.05, 5.853], [8.206, 3.039, 12.66], [8.828, 3.955, 5.901], [6.67, 3.954, 9.251], [2.35, 8.626, 5.97], [1.227, 9.735, 6.306], [9.075, 5.58, 12.737], [8.278, 8.255, 12.816], [7.623, 1.512, 6.411], [4.639, 8.183, 10.415], [9.323, 7.994, 6.625], [3.382, 4.422, 9.418], [2.025, 3.406, 5.59], [4.542, 7.228, 9.136], [2.175, 1.933, 7.641], [1.979, 9.582, 10.992], [8.596, 1.311, 10.705], [0.896, 1.928, 9.843], [0.87, 10.263, 11.932], [5.944, 7.46, 8.317], [6.15, 8.318, 6.937], [2.48, 2.315, 12.091], [9.424, 7.15, 12.339], [10.361, 8.146, 9.667], [2.617, 0.08, 9.857], [8.635, 5.38, 8.053], [1.447, 2.0, 6.184], [7.353, 9.509, 10.72], [6.191, 2.122, 11.19], [7.203, 9.379, 12.327], [9.227, 4.138, 11.989], [1.424, 2.898, 11.076], [1.71, 0.561, 5.463], [4.258, 3.103, 9.725], [5.685, 9.025, 12.699], [3.375, 7.465, 6.421], [9.518, 6.581, 5.842], [7.6, 1.729, 11.917], [7.717, 8.217, 6.517], [4.261, 5.744, 9.752], [3.365, 7.484, 8.046], [2.111, 4.739, 6.566], [9.984, 8.25, 17.321], [8.258, 4.146, 9.028], [6.875, 0.624, 7.577], [3.033, 4.495, 7.862], [9.944, 7.774, 8.131], [7.475, 0.416, 12.899], [0.205, 3.507, 12.008], [5.924, 9.937, 7.03], [8.842, 2.826, 8.276], [9.887, 9.66, 9.945], [4.935, 7.755, 5.966], [0.576, 4.932, 7.065], [10.242, 9.147, 5.936], [1.419, 8.239, 10.162], [8.485, 10.382, 9.956], [5.79, 2.664, 9.693], [5.98, 1.523, 8.57], [9.568, 7.179, 10.711], [4.447, 8.202, 12.03], [8.897, 4.381, 10.45], [0.283, 7.511, 13.106], [1.67, 0.915, 8.793], [10.326, 1.927, 6.306], [8.086, 10.448, 8.422], [2.051, 4.263, 10.33], [3.066, 9.082, 12.147], [8.134, 1.701, 20.741], [9.828, 4.679, 18.887], [1.139, 5.269, 24.441], [9.859, 3.01, 20.252], [8.144, 6.714, 22.911], [6.138, 1.785, 18.706], [0.306, 7.367, 16.24], [6.418, 8.48, 20.231], [3.185, 4.596, 19.222], [6.47, 6.661, 14.919], [6.387, 2.879, 22.435], [8.027, 5.63, 19.236], [1.132, 2.826, 24.378], [1.093, 4.184, 20.557], [2.887, 4.122, 24.017], [1.22, 6.936, 20.766], [6.389, 4.128, 24.021], [1.226, 1.672, 20.764], [4.642, 10.52, 24.437], [2.733, 2.985, 20.396], [9.886, 8.121, 22.42], [1.141, 5.636, 19.151], [4.666, 9.627, 20.714], [8.487, 8.625, 16.778], [6.926, 7.359, 16.666], [2.817, 8.408, 20.28], [6.392, 10.848, 22.624], [8.145, 10.526, 24.435], [4.639, 10.917, 19.172], [2.892, 5.592, 22.625], [6.084, 4.642, 19.28], [4.654, 5.819, 15.038], [9.888, 10.848, 22.614], [4.582, 7.006, 20.519], [2.886, 2.871, 22.43], [4.329, 6.802, 12.773], [4.642, 1.463, 22.915], [9.892, 9.375, 24.003], [1.139, 1.46, 22.903], [9.88, 2.875, 22.424], [10.126, 1.77, 18.729], [4.145, 4.324, 13.852], [8.123, 6.961, 20.778], [8.14, 2.833, 24.387], [4.642, 6.711, 22.914], [8.066, 5.799, 17.113], [2.893, 9.374, 24.008], [6.402, 8.127, 22.429], [2.895, 8.12, 22.425], [2.894, 10.844, 22.617], [4.636, 5.272, 24.445], [1.06, 9.49, 20.381], [2.68, 7.098, 18.594], [1.141, 8.078, 24.373], [4.586, 1.951, 20.762], [2.888, 3.446, 17.098], [4.638, 5.983, 18.639], [8.151, 8.083, 24.386], [6.391, 5.599, 22.632], [8.143, 4.141, 20.577], [8.14, 1.467, 22.909], [1.141, 6.706, 22.907], [6.519, 2.901, 20.314], [4.634, 2.829, 24.391], [6.546, 7.072, 18.738], [4.647, 8.079, 24.384], [8.141, 5.277, 24.442], [9.89, 5.593, 22.621], [1.389, 4.731, 17.243], [6.397, 9.376, 24.013], [9.887, 4.123, 24.013], [1.142, 10.52, 24.428], [4.443, 4.646, 16.787], [1.167, 10.934, 18.969], [2.84, 6.602, 14.997], [9.856, 8.404, 20.434], [10.052, 5.245, 15.928], [3.928, 2.135, 13.703], [0.222, 9.63, 17.694], [2.99, 9.824, 18.724], [2.644, 2.413, 15.542], [2.682, 8.247, 16.557], [2.896, 1.952, 18.586], [8.111, 10.944, 18.203], [2.37, 5.654, 12.94], [4.839, 7.15, 16.902], [5.948, 9.586, 18.496], [8.191, 9.454, 20.005], [0.81, 9.483, 13.898]]}, "run_times": ["melt and quench of 2 cells with the learned potential PET-MAD, 64 runs (161 atoms): 2,574 to 8,389 s each on 4 vCPUs (AMD EPYC, Intel Xeon).", "r²SCAN relaxation, 128 runs (161 atoms): 114 to 1,259 s each on 16 vCPUs (AMD EPYC, Intel Xeon).", "HSE06 single point, 4 runs (161 atoms): 429 to 962 s each on 16 vCPUs (AMD EPYC, Intel Xeon)."]}